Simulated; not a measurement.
{"formula": "Sc3Ag2Ga3", "space_group": "Cmcm", "property": "electric field gradients and quadrupole couplings", "method": {"name": "r²SCAN", "program": "dft", "known_error": "In our tests on 74 crystals, 83 quadrupole couplings of various elements lay typically 10% from the measured ones, and within 25% four times in five, though small ones can be far off."}, "notes": ["The gradients are for atoms at rest. Vzz is the tensor's principal value of largest size. A coupling is the size of eQVzz/h, for the isotope's tabulated quadrupole moment Q (Stone, IAEA, INDC(NDS)-0833, 2021). A site's number counts its element's sites in the structure's order."], "caution": "Some of these results are doubtful; see the notes after them.", "structure": {"cell": {"a": 4.249, "b": 10.452, "c": 13.659}, "sites": [["Sc", "4c", 0, 0.1637, 0.25], ["Sc", "8f", 0, 0.4234, 0.1115], ["Ag", "8f", 0, 0.2808, 0.595], ["Ga", "4c", 0, 0.8757, 0.25], ["Ga", "8f", 0, 0.0994, 0.0484]], "relaxed_in": "r²SCAN", "starting_structure": "a calculated one from the Alexandria database"}, "values": {"sites": {"Sc1": {"Vzz_1e21_V_per_m2": 3.33, "asymmetry": 0.88, "isotope": "45Sc", "quadrupole_coupling_size_MHz": 17.7, "highest_NQR_line_MHz": 3.48}, "Sc2": {"Vzz_1e21_V_per_m2": 1.95, "asymmetry": 0.29, "isotope": "45Sc", "quadrupole_coupling_size_MHz": 10.4, "highest_NQR_line_MHz": 2.2}, "Ag": {"Vzz_1e21_V_per_m2": 7.7, "asymmetry": 0.37}, "Ga1": {"Vzz_1e21_V_per_m2": -4.83, "asymmetry": 0.29, "Vzz_axis": "along a", "isotope": "69Ga", "quadrupole_coupling_size_MHz": 20.0, "highest_NQR_line_MHz": 10.1}, "Ga2": {"Vzz_1e21_V_per_m2": 5.46, "asymmetry": 0.44, "Vzz_axis": "towards a neighbouring Ag", "isotope": "69Ga", "quadrupole_coupling_size_MHz": 22.6, "highest_NQR_line_MHz": 11.6}}}, "ground_state": {"method": "r²SCAN", "program": "dft", "energy_above_hull_meV_per_atom": 39, "magnetic_order": "none"}, "notes_on_the_results": {"notes": ["By Löwdin's projections, Ga1's p orbital along the axis of Vzz holds 1.05 electrons, and the two across it 0.93 each on average; Ga2's p orbital along the axis of Vzz holds 0.88 electrons, and the two across it 0.98 each on average. These counts move charge from anions to cations, so they compare only between sites with like neighbours, and to about 0.03 electron. In our tests an imbalance of under 0.2 electron followed the gradient poorly.", "At Sc1, Sc2 and Ag, a coarser mesh of k-points may change the gradient by up to a quarter, or by 0.04 × 10²¹ V/m² where it is small.", "Where the asymmetry is near 1, Vzz's sign and axis say little."]}, "run_times": {"this_property": ["r²SCAN single point with electric field gradients, 2 runs (16 atoms): 24 s (288 k-points) and 54 s (648 k-points) on 16 vCPUs (Intel Xeon).", "r²SCAN single point (16 atoms, 288 k-points): 31 s on 16 vCPUs (Intel Xeon).", "Together these used 29 vCPU-minutes."]}}